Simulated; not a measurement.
{"formula": "Cs3K3MgF8", "space_group": "R-3m", "property": "refractive index and optical absorption", "method": {"name": "r²SCAN by independent particles, moved to HSE06's gap, without excitons, local fields, phonons or spin–orbit coupling", "program": "dft", "known_error": "In our tests on 54 crystals with direct gaps over 1.2 eV, it missed the refractive index measured below the gap by 3% on average, while Abbe numbers were about a quarter too high, and absorption near the edge was often only half the measured."}, "notes": ["The onsets rest on HSE06's gap, which is too narrow in such halides, and leave out excitons, which lower a real edge and so take back part of that error. In our tests on five, that gap lay from 1.5 eV under the measured edge of absorption to 0.3 above it.", "The remaining notes are on the crystal's structure and ground state.", "The gap of a halide in r²SCAN is typically 25 to 35% too narrow, by our tests."], "values": {"refractive_index_at_long_wavelengths": 1.43, "electronic_permittivity": 2.05, "refractive_index_at_589_nm": 1.44, "birefringence_at_long_wavelengths": 0.002, "birefringence_at_589_nm": 0.002, "abbe_number": 85, "onset_of_direct_absorption_at_1_per_μm_eV": 6.91, "onset_above_band_gap_eV": 0.33, "onset_of_direct_absorption_at_10_per_μm_eV": 9.21, "direct_absorption_at_589_nm_per_μm": 0, "efficiency_of_an_ideal_solar_cell_0.5_μm_thick_by_direct_absorption_percent": 0.0}, "structure": {"cell": {"a": 7.591, "c": 19.936}, "sites": [["Cs", "9d", 0.5, 0, 0.5], ["K", "9e", 0.5, 0, 0], ["Mg", "3a", 0, 0, 0], ["F", "6c", 0, 0, 0.2624], ["F", "18h", 0.1293, 0.8707, 0.0578]], "relaxed_in": "r²SCAN", "starting_structure": "a calculated one from the Alexandria database"}, "ground_state": {"method": "r²SCAN", "program": "dft", "energy_above_hull_meV_per_atom": 64, "magnetic_order": "none"}, "notes_on_the_results": {"notes": ["Every transition is moved up by 1.14 eV, which makes the least direct gap 6.59 eV, as in HSE06. That is also its band gap.", "The transition across r²SCAN's least direct gap, at Γ, is weak: its Kane energy 2|p|²/m is 0.32 eV, as a mean over polarisations (0.00 across c and 0.97 along c). The first transition at that point whose mean Kane energy is 1 eV or more lies 3.01 eV higher.", "Direct absorption that is under 1 per μm, but can still matter in a thick piece, begins at the least direct gap of 6.59 eV.", "Some polarisation reaches 1 per μm at 6.65 eV, and at 6.94 eV all of them do, a spread of 0.29 eV. By axis, it is first reached at 6.94 eV across c and 6.65 eV along c.", "Up to 14 eV, the mean ε₂, smoothed by 0.1 eV, has peaks of 2.0 at 11.3 eV, 2.2 at 13.2 eV and 2.4 at 13.7 eV."]}, "run_times": {"this_property": ["HSE06 single point with band energies (15 atoms, 16 k-points, bands at 3 k-points): 17 s on 16 vCPUs (Intel Xeon).", "r²SCAN single point with independent-particle optics (15 atoms, 4×4×4 k-mesh, 123 bands, k·p interpolation between the k-points): 73 s on 4 vCPUs (Intel Xeon).", "r²SCAN single point with independent-particle optics (15 atoms, 4×4×4 k-mesh, 1 k-point for the optics, 37 empty bands): 30 s on 4 vCPUs (Intel Xeon).", "Together these used 11 vCPU-minutes."]}}